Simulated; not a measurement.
{"step": "TaNF2* → TaF2* + N*", "face": "ε-TaN(10-11)", "about": "Part of a network of reactions for the thermal atomic layer deposition of TaN on itself. The slab was cut from the crystal at rev-vdW-DF2's lattice (a = 5.210, c = 2.913 Å), and is 9.2 Å thick, with its lowest 58% of atoms held and N outermost. In rev-vdW-DF2 it had the lowest surface energy of 12 endings with the film's own formula, of 4 low-index faces that aren't polar, each in its smallest cell. In rev-vdW-DF2's tests of this slab with Cl, CO and an adatom, a finer k-mesh than the energies' moved an energy of adsorption by up to 0.02 eV (0.7%), a wider cell (where the site was the same) by 0.006 eV (0.3%), and more held layers by 0.03 eV (1.1%), where the percentages are of those energies' mean size. Vibrations are taken on a rigid slab, so by the reduced mass the stretch of a bond to one of its N, other than H's, can be a quarter or more too low. The film is taken to be this form of the crystal, though it may grow in another, or be amorphous.", "method": "Plane-wave PAW DFT in our DFT code. rev-vdW-DF2 made the structures and vibrations, from starts that learned potentials proposed, and r²SCAN+rVV10, optB88-vdW and RPBE are single points on those structures. optB88-vdW is close kin to rev-vdW-DF2, so their agreement shows little, and RPBE has no dispersion, so it binds large fragments too weakly. A star marks what is adsorbed. Each fragment is alone in its cell on a clean face, where a film that grows is crowded and rough. Energies are electronic, with no zero-point energy unless they say so. The slab is Ta48N48, with its lowest 56 atoms held, in a cell of 1.12 nm² by 25 Å, with a dipole correction. Its k-mesh is 2×2 shifted for structures and 3×3 shifted for energies, which are extrapolated from a Gaussian smearing of 0.2 eV. Each energy had a search for lower electronic states. rev-vdW-DF2's also tested for a magnet, and the other methods have spin only where it found one. Wavenumbers are with the slab held still, so by the reduced mass the stretch of a bond to one of its atoms is too low, by up to about half where that atom is much the lighter. Reactants and products are each at their lowest found, and apart, from runs that aren't among those timed here. Atoms count as bonded within 1.22 times the sum of their covalent radii plus 0.1 Å, and hollows of different stacking aren't told apart.", "search": "The learned potential PET-MAD began 18 scans and 40 guesses with the bonds half made, and refined the lowest, which it also tried at 24 other places. Another learned potential climbed from 32 copies of the lowest tops. DFT tried 2 of the lowest paths, and a lower one may exist. Moves between sites and conformers are taken to be faster than the step. One calculator jumped between all these structures, which is the likely cause of any warning on its trajectory's energy.", "known_errors": ["Against 15 barriers of small molecules on Ru, Rh, Ir and NiAl, derived from measurements (three are those of functionals that match molecular beams, one of them RPBE), the mean absolute error was 0.41 eV (46% of the mean size) in rev-vdW-DF2, 0.50 (55%) in r²SCAN+rVV10, 0.35 (39%) in optB88-vdW and 0.16 (18%) in RPBE. On average rev-vdW-DF2 put the 7 from the gas 0.56 eV (77%) too low, the 5 splittings on the surface 0.29 eV (31%) too low and the 3 recombinations 0.28 eV (22%) too high. In rev-vdW-DF2, 29 differences between them of over 0.2 eV (0.87 on average) were 58% off, and 86% had the right sign. So rev-vdW-DF2 missed our pass mark (0.2 eV and 25%, with differences under 50% off and 85% right in sign). RPBE met it. Trends between faces are barely tested. No measured case had a halogen, a precursor or a large ligand, or was on Mo or a silicide.", "In all 26 whole reactions that were checked against tabulated enthalpies (of metal halides, carbonyls and RuO₄), all four methods put the way from the gaseous precursor to the film too far uphill, by a mean 1.6 to 1.9 eV a molecule (47% to 57% of the mean size). Their spread doesn't show this error, and how it's shared among the steps is unknown.", "A random 162 steps were searched again on PET-MAD alone, about three times as hard and from another seed. In rev-vdW-DF2 its top was over 0.1 eV lower (about 14% of a typical barrier) in 24, and that much higher in 11. Only 10 of the lower ones were converged saddles that lead to the products, and those were at most 0.5 eV lower.", "As a test of the program alone, VASP made r²SCAN+rVV10 single points on the same structures for 1099 steps of smaller fragments without spin. Its barriers differed from our DFT code's by a mean 0.004 eV (0.6% of their mean size), and by at most 0.03."], "outcome": "The top is a saddle that was converged on DFT's forces, with a negative curvature along its mode. DFT relaxations from its two sides gave the structures before and after it. Those could stop at 0.05 eV/Å, so either may be a shelf and no true minimum.", "top_above_the_reactants_eV": {"rev-vdW-DF2": 1.44, "r²SCAN+rVV10": 1.52, "optB88-vdW": 1.38, "RPBE": 1.34, "range": "0.18 eV, 13% of their mean size (0.14 eV without RPBE)"}, "reaction_energy_eV": {"rev-vdW-DF2": 1.01, "r²SCAN+rVV10": 1.02, "optB88-vdW": 0.95, "RPBE": 0.86, "range": "0.16 eV, 17% of their mean size (0.07 eV without RPBE)", "signs": "agree"}, "rates": {"about": "By transition-state theory, at kT/h over the highest in free energy of the top and the two sides, with no tunnelling, diffusion or count of equivalent paths. Where two fragments meet, a constant is per site, and is to be multiplied by both coverages. The adsorbate's atoms vibrate harmonically on a rigid slab, with imaginary modes and those under 50 cm⁻¹ raised to that, which understates the entropy of what is loosely bound.", "°C": [200, 300, 400], "forward": {"rev-vdW-DF2_zero_point_change_to_the_top_eV": -0.03, "rev-vdW-DF2_prefactor_over_the_top_at_300_°C_per_s": "8.3e+12", "log10_rate_constant_per_s": {"rev-vdW-DF2": [-2.2, 0.5, 2.4], "r²SCAN+rVV10": [-3.0, -0.2, 1.8], "optB88-vdW": [-1.5, 1.0, 2.8], "RPBE": [-1.1, 1.4, 3.1], "range": [1.9, 1.6, 1.3], "range_without_RPBE": [1.5, 1.2, 1.0]}}, "backward": {"rev-vdW-DF2_zero_point_change_to_the_top_eV": -0.01, "rev-vdW-DF2_prefactor_over_the_top_at_300_°C_per_s": "3.8e+12", "log10_rate_constant_per_s": {"rev-vdW-DF2": [8.1, 8.9, 9.4], "r²SCAN+rVV10": [7.4, 8.3, 8.9], "optB88-vdW": [8.1, 8.9, 9.5], "RPBE": [7.6, 8.5, 9.1], "range": [0.7, 0.6, 0.6], "range_without_RPBE": [0.7, 0.6, 0.6]}}}, "in_rev-vdW-DF2": {"apart": {"TaNF2*": "Ta to 2 N and 4 Ta; F to 1 Ta; N to 2 Ta", "TaF2*": "Ta to 2 N and 4 Ta; F to 1 Ta", "N*": "N to 3 Ta"}, "along_the_path": {"before": {"eV_against_the_top_on_the_structures_mesh": -1.45, "parting_Ta1–N4_Å": 1.97, "bonded": "Ta to 2 N and 4 Ta; F to 1 Ta; N to 2 Ta"}, "top": {"eV_against_the_top_on_the_structures_mesh": 0.0, "parting_Ta1–N4_Å": 3.35, "bonded": "Ta to 2 N and 3 Ta; F to 1 Ta; N to 3 Ta"}, "after": {"eV_against_the_top_on_the_structures_mesh": -0.01, "parting_Ta1–N4_Å": 3.53, "bonded": "Ta to 2 N and 4 Ta; F to 1 Ta; N to 3 Ta"}}, "at_the_top": {"bonds_to_the_slab_Å": {"Ta1–N(s)": [1.94, 2.1], "Ta1–Ta(s)": [2.89, 2.95, 3.04], "F2–Ta(s)": [2.1], "N4–Ta(s)": [1.95, 2.23, 2.3]}, "own_bonds_Å": {"Ta1–F2": 2.09, "Ta1–F3": 1.89}, "bader_charge_e": -0.92, "bader_charges_e": {"Ta1": 1.86, "F2": -0.73, "F3": -0.66, "N4": -1.39}, "work_function_eV": {"clean": 4.28, "with_it": 4.96}, "d_band_centre_of_the_bonded_atoms_when_clean_eV": 0.92, "largest_move_of_a_slab_atom_Å": 0.22, "wavenumbers_cm-1": "58 75 103 119 151 161 195 351 407 431 620 629", "structure_Å": "Ta1 0.00 0.00 1.07; F2 1.95 0.60 1.51; F3 -0.34 -0.19 2.92; N4 -3.05 1.23 0.40; Ta(s) -1.72 0.45 -1.21; Ta(s) 0.38 -2.21 -0.86; N(s) 0.37 1.05 -0.72; Ta(s) 2.58 0.41 -0.48; N(s) -1.21 -1.21 0.15; Ta(s) -4.90 0.48 -0.74; Ta(s) -2.95 2.98 -0.47"}}, "doubts": ["Some of these results are doubtful; see the notes after them."], "notes_on_the_results": {"doubts": ["On a rigid slab the saddle has no imaginary mode, so its lowest one is left out of the rates."]}, "run_times": ["a search for a fragment's poses with the learned potential PET-MAD (100 atoms): 677 s on 16 vCPUs (Intel Xeon).", "a search for a step's saddles with the learned potential PET-MAD (100 atoms): 732 s on 16 vCPUs (Intel Xeon).", "rev-vdW-DF2 search for a saddle and its ends in our DFT code, with the learned potential PET-MAD choosing the steps, 2 runs (100 atoms): 593 to 1,018 s each on 16 vCPUs (AMD EPYC, Intel Xeon).", "rev-vdW-DF2 relaxation of a slab in our DFT code (96 atoms): 72 s on 16 vCPUs (AMD EPYC).", "rev-vdW-DF2 single point on a slab in our DFT code, with a search for lower electronic states, 3 runs (96 to 100 atoms): 51 to 1,340 s each on 16 vCPUs (AMD EPYC, Intel Xeon).", "r²SCAN+rVV10 single point on a slab in our DFT code, with a search for lower electronic states, 2 runs (96 to 100 atoms): 391 to 514 s each on 16 vCPUs (Intel Xeon).", "optB88-vdW single point on a slab in our DFT code, with a search for lower electronic states, 2 runs (96 to 100 atoms): 78 to 82 s each on 16 vCPUs (AMD EPYC).", "RPBE single point on a slab in our DFT code, with a search for lower electronic states, 2 runs (96 to 100 atoms): 153 to 181 s each on 16 vCPUs (Intel Xeon).", "searches for saddles and their ends with a learned potential, and not DFT (100 atoms): 27 s on one shared H100.", "rev-vdW-DF2 force constants of an adsorbate by finite differences in our DFT code (100 atoms): 1,174 s on 16 vCPUs (Intel Xeon)."]}